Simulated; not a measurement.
{"material": "amorphous Ti₀.₆Si₀.₄O₁.₄₅N₀.₃₆ on GaN", "family": "amorphous insulators on GaN and silicon carbide", "design": {"channel": "GaN", "host": "Ti", "guest": "Si", "share": 0.4, "nitrogen": 0.2}, "what": "one cell of amorphous Ti₀.₆Si₀.₄O₁.₄₅N₀.₃₆", "formula": "Ti24N14O59Si16", "method": "Quenched from the melt with the learned potential PET-MAD, which also gave the vibrations, and relaxed with its cell in r²SCAN (our DFT code). The gap with vibrations is from one snapshot, so its difference from the gap at rest is noisy. A gap is at Γ. It passes over one filled level for every 20 anions, and up to as many empty ones that are spread over fewer than ten atoms. The optical permittivity is from r²SCAN in VASP.", "check_against_measurements": {"summary": "Barriers for holes were compared with 18 photoemission values from three groups, mostly of simple oxides on GaN. A change of insulator within one group's values was 0.63 eV off, against 1.03 eV for predicting no change, but among the metal oxides alone it was hardly better than predicting no change. Barriers for electrons failed the same check (1.6 eV off, no better than no change), and oxynitrides, the interface's own dipole and the other properties are unchecked.", "properties": {"barrier for holes": {"bar": "missed, with an error in a change of 0.63 eV, where 0.5 was allowed and predicting no change gives 1.03", "least_change_taken_as_resolved": "0.65 eV"}}, "failed": {"barrier for electrons": "an error in a change of 1.63 eV, against a bar of 0.50 and 1.60 for predicting no change"}}, "known_limit": "Against 12 measured cases on GaN and SiC, ten of this method's conduction edges were within about 0.8 eV, as often high as low. MgO's was about 3 eV too low, and that of an oxide of Al and Ti 1.5 eV too high. So a change in the barrier for electrons between insulators was no better than predicting none.", "caveats": ["By our own rule, a cell is partly crystallised if its cations' strongest Bragg peak is over half a perfect crystal's. Glassy ones have 0.15 to 0.4 of it, and some lie between.", "The hybrid's gaps of these glasses can miss those of real films by about 2 eV either way. Silica's is 9.9 eV against a measured 8.9 (Afanas'ev and Stesmans, 2000), and MgO's barriers on GaN are 2.3 eV for holes and 0.1 for electrons, against a measured 1.2 and 2.8 (Supardan and colleagues, 2019)."], "quench_ps": 13.8, "partly_crystallised": false, "density_g_cm3": 2.967, "optical_permittivity_zz": 3.951, "gap_ev": {"r2scan": 2.731, "hse06": 3.745, "dielectric_dependent_pbe0": 4.532, "dielectric_dependent_pbe0_with_vibrations": 4.429}, "cations": {"Si": {"anions_around": 4.0, "median_bond_angstrom": 1.634}, "Ti": {"anions_around": 4.917, "median_bond_angstrom": 1.91}}, "largest_force_left_ev_angstrom": 0.051, "structure_from_learned_potential": {"lattice_angstrom": [[11.527, 0.0, 0.0], [0.0, 11.527, 0.0], [0.0, 0.0, 11.527]], "sites_fractional": [["O", 0.7408, 0.5561, 0.4594], ["O", 0.6345, 0.6431, 0.7811], ["O", 0.6851, 0.368, 0.8962], ["Ti", 0.7878, 0.4768, 0.5948], ["O", 0.5913, 0.5953, 0.0038], ["Ti", 0.9864, 0.2841, 0.7584], ["Ti", 0.6603, 0.8737, 0.0437], ["O", 0.3672, 0.0153, 0.8573], ["Ti", 0.2555, 0.0613, 0.3864], ["O", 0.2277, 0.579, 0.6864], ["O", 0.7306, 0.7752, 0.9405], ["O", 0.3881, 0.7793, 0.7935], ["N", 0.642, 0.9549, 0.298], ["N", 0.3039, 0.9228, 0.1269], ["O", 0.0559, 0.1889, 0.4356], ["Ti", 0.7092, 0.5408, 0.2933], ["Si", 0.3031, 0.1442, 0.8616], ["Ti", 0.0014, 0.0989, 0.2855], ["O", 0.7428, 0.8375, 0.5445], ["Ti", 0.3469, 0.2979, 0.3472], ["O", 0.8558, 0.6142, 0.6239], ["Si", 0.7513, 0.2761, 0.8133], ["Si", 0.7892, 0.2781, 0.2354], ["Ti", 0.5051, 0.6316, 0.1415], ["O", 0.1769, 0.9999, 0.5327], ["N", 0.2443, 0.1682, 0.7248], ["O", 0.0791, 0.3095, 0.1081], ["O", 0.3118, 0.4599, 0.3554], ["Si", 0.6172, 0.8131, 0.3087], ["O", 0.9781, 0.9217, 0.5867], ["N", 0.4949, 0.2379, 0.3465], ["O", 0.4092, 0.2409, 0.8741], ["Si", 0.2644, 0.552, 0.2615], ["O", 0.44, 0.2955, 0.6479], ["N", 0.254, 0.134, 0.0049], ["O", 0.0052, 0.5231, 0.0513], ["Ti", 0.9642, 0.5832, 0.9116], ["O", 0.0107, 0.4451, 0.2851], ["Si", 0.3613, 0.1822, 0.625], ["N", 0.3744, 0.8412, 0.5829], ["O", 0.0534, 0.275, 0.8962], ["Si", 0.0625, 0.8564, 0.8398], ["N", 0.2421, 0.1878, 0.2703], ["O", 0.9485, 0.706, 0.4094], ["O", 0.1456, 0.8537, 0.7224], ["Ti", 0.5315, 0.2462, 0.1853], ["Ti", 0.9547, 0.221, 0.0184], ["Si", 0.6879, 0.9537, 0.6069], ["Si", 0.4, 0.8689, 0.4407], ["N", 0.414, 0.0118, 0.3991], ["O", 0.876, 0.3748, 0.5003], ["O", 0.5207, 0.9181, 0.9868], ["Ti", 0.4387, 0.9243, 0.7198], ["O", 0.0114, 0.097, 0.1129], ["Ti", 0.4014, 0.0106, 0.0294], ["Ti", 0.5147, 0.3148, 0.7857], ["O", 0.9118, 0.2463, 0.3016], ["N", 0.8375, 0.3104, 0.0938], ["O", 0.8354, 0.3491, 0.7207], ["O", 0.1118, 0.8246, 0.154], ["O", 0.1266, 0.9229, 0.9431], ["O", 0.8554, 0.2015, 0.8747], ["O", 0.8035, 0.5644, 0.9205], ["O", 0.2833, 0.8427, 0.3632], ["Ti", 0.2556, 0.7933, 0.214], ["Si", 0.926, 0.0042, 0.6899], ["O", 0.4662, 0.6152, 0.6277], ["O", 0.872, 0.0164, 0.2927], ["O", 0.1662, 0.6431, 0.322], ["O", 0.4329, 0.0649, 0.6421], ["O", 0.7716, 0.55, 0.1532], ["Ti", 0.3423, 0.705, 0.67], ["O", 0.5937, 0.9099, 0.7014], ["Si", 0.1148, 0.884, 0.5852], ["O", 0.4832, 0.4695, 0.8069], ["Ti", 0.1039, 0.4981, 0.6546], ["O", 0.1231, 0.0018, 0.2933], ["O", 0.6421, 0.2134, 0.7556], ["Ti", 0.7283, 0.4309, 0.0435], ["O", 0.6061, 0.3692, 0.1111], ["O", 0.5846, 0.7719, 0.1714], ["O", 0.013, 0.4913, 0.7926], ["O", 0.7226, 0.7234, 0.3377], ["Ti", 0.8096, 0.7056, 0.4879], ["O", 0.6365, 0.0493, 0.5175], ["N", 0.2863, 0.2018, 0.4959], ["Si", 0.0792, 0.6617, 0.4339], ["N", 0.6923, 0.167, 0.2404], ["Ti", 0.5647, 0.0827, 0.3824], ["O", 0.5539, 0.5518, 0.2613], ["O", 0.9961, 0.1296, 0.6859], ["O", 0.0715, 0.5366, 0.5006], ["O", 0.5069, 0.7883, 0.3922], ["O", 0.0211, 0.7257, 0.8766], ["Ti", 0.9948, 0.3435, 0.4155], ["Si", 0.0609, 0.4429, 0.1538], ["Ti", 0.1416, 0.1794, 0.5897], ["Si", 0.552, 0.55, 0.715], ["O", 0.1969, 0.4791, 0.1604], ["Si", 0.7456, 0.0275, 0.2203], ["O", 0.3794, 0.3245, 0.1688], ["N", 0.3471, 0.6503, 0.185], ["O", 0.64, 0.4596, 0.649], ["O", 0.7362, 0.3861, 0.3078], ["O", 0.4846, 0.1166, 0.1124], ["O", 0.1342, 0.76, 0.5207], ["Ti", 0.1455, 0.9676, 0.0931], ["Si", 0.6854, 0.6483, 0.9101], ["O", 0.7913, 0.0233, 0.6727], ["N", 0.0872, 0.3345, 0.6297], ["Ti", 0.2433, 0.2501, 0.1227], ["N", 0.7602, 0.9807, 0.0844], ["O", 0.9507, 0.9361, 0.8096]]}, "structure_after_r2scan": {"lattice_angstrom": [[11.791, 0.029, 0.301], [0.029, 11.509, 0.215], [0.301, 0.215, 11.304]], "sites_fractional": [["O", 0.7483, 0.5567, 0.4597], ["O", 0.6414, 0.6319, 0.7796], ["O", 0.7101, 0.3847, 0.9075], ["Ti", 0.7929, 0.4772, 0.5974], ["O", 0.5991, 0.6026, 0.0076], ["Ti", 0.9795, 0.2716, 0.7534], ["Ti", 0.6607, 0.8795, 0.0327], ["O", 0.3588, 0.0064, 0.8553], ["Ti", 0.2573, 0.0516, 0.377], ["O", 0.2393, 0.5696, 0.6751], ["O", 0.7271, 0.7854, 0.9205], ["O", 0.386, 0.767, 0.7987], ["N", 0.6379, 0.9554, 0.3023], ["N", 0.3093, 0.929, 0.1264], ["O", 0.0546, 0.1795, 0.4336], ["Ti", 0.7044, 0.5398, 0.3011], ["Si", 0.2951, 0.1358, 0.8556], ["Ti", 0.9926, 0.0913, 0.2886], ["O", 0.7415, 0.8413, 0.543], ["Ti", 0.3465, 0.2963, 0.341], ["O", 0.8463, 0.6201, 0.6235], ["Si", 0.7539, 0.2812, 0.8274], ["Si", 0.7869, 0.2765, 0.245], ["Ti", 0.5088, 0.6362, 0.1464], ["O", 0.1724, 0.9986, 0.5295], ["N", 0.2397, 0.1635, 0.7201], ["O", 0.0936, 0.3108, 0.1044], ["O", 0.3034, 0.4563, 0.3548], ["Si", 0.6136, 0.8131, 0.3072], ["O", 0.9726, 0.92, 0.5887], ["N", 0.4925, 0.2387, 0.3424], ["O", 0.4023, 0.2289, 0.8627], ["Si", 0.262, 0.5546, 0.2612], ["O", 0.4403, 0.2842, 0.6297], ["N", 0.2501, 0.1295, 0.0052], ["O", 0.0071, 0.5188, 0.0508], ["Ti", 0.9685, 0.5904, 0.9134], ["O", 0.0179, 0.4365, 0.2868], ["Si", 0.3556, 0.1742, 0.6162], ["N", 0.3721, 0.8329, 0.5854], ["O", 0.0486, 0.28, 0.8894], ["Si", 0.0569, 0.8658, 0.8501], ["N", 0.2486, 0.1844, 0.2645], ["O", 0.9491, 0.7122, 0.4051], ["O", 0.1364, 0.86, 0.7264], ["Ti", 0.5349, 0.2494, 0.1789], ["Ti", 0.9579, 0.2275, 0.0215], ["Si", 0.6854, 0.9535, 0.6094], ["Si", 0.3967, 0.8665, 0.4393], ["N", 0.4149, 0.0107, 0.398], ["O", 0.8758, 0.3747, 0.5011], ["O", 0.5268, 0.9306, 0.9764], ["Ti", 0.4325, 0.9159, 0.7209], ["O", 0.0091, 0.1024, 0.1162], ["Ti", 0.4073, 0.0175, 0.024], ["Ti", 0.5076, 0.3037, 0.7681], ["O", 0.904, 0.2374, 0.3113], ["N", 0.8444, 0.3172, 0.1024], ["O", 0.8386, 0.3463, 0.722], ["O", 0.1237, 0.8255, 0.1532], ["O", 0.1185, 0.9392, 0.945], ["O", 0.8536, 0.2007, 0.8864], ["O", 0.811, 0.5785, 0.9246], ["O", 0.2812, 0.8527, 0.3643], ["Ti", 0.2597, 0.7964, 0.2132], ["Si", 0.9168, 0.9983, 0.6942], ["O", 0.4817, 0.6105, 0.6292], ["O", 0.8647, 0.0101, 0.291], ["O", 0.1669, 0.6461, 0.325], ["O", 0.4261, 0.0563, 0.6341], ["O", 0.7759, 0.5583, 0.1619], ["Ti", 0.3536, 0.6913, 0.6733], ["O", 0.5858, 0.9066, 0.7033], ["Si", 0.1071, 0.8844, 0.5876], ["O", 0.4872, 0.4552, 0.8094], ["Ti", 0.1149, 0.4916, 0.6533], ["O", 0.1207, 0.003, 0.2856], ["O", 0.6436, 0.2211, 0.7796], ["Ti", 0.7399, 0.4402, 0.0526], ["O", 0.6141, 0.3789, 0.1203], ["O", 0.5868, 0.7784, 0.1673], ["O", 0.0183, 0.5103, 0.7853], ["O", 0.7155, 0.7242, 0.3393], ["Ti", 0.8084, 0.7095, 0.4848], ["O", 0.6372, 0.0536, 0.52], ["N", 0.282, 0.1967, 0.488], ["Si", 0.0748, 0.6685, 0.4367], ["N", 0.6912, 0.1664, 0.2408], ["Ti", 0.5631, 0.083, 0.3852], ["O", 0.552, 0.556, 0.2701], ["O", 0.99, 0.1215, 0.6859], ["O", 0.0645, 0.5454, 0.5116], ["O", 0.4982, 0.7835, 0.3863], ["O", 0.0258, 0.7337, 0.8969], ["Ti", 0.9918, 0.332, 0.4153], ["Si", 0.0706, 0.4419, 0.1512], ["Ti", 0.1399, 0.1751, 0.5824], ["Si", 0.5612, 0.5409, 0.7182], ["O", 0.1989, 0.4902, 0.1566], ["Si", 0.7429, 0.0264, 0.2196], ["O", 0.3834, 0.3296, 0.1628], ["N", 0.3512, 0.6534, 0.1863], ["O", 0.6449, 0.4479, 0.6504], ["O", 0.7327, 0.3831, 0.3178], ["O", 0.4844, 0.1257, 0.1033], ["O", 0.1265, 0.7645, 0.5206], ["Ti", 0.151, 0.9765, 0.0958], ["Si", 0.6917, 0.6538, 0.9056], ["O", 0.7849, 0.0174, 0.6782], ["N", 0.0801, 0.3277, 0.6219], ["Ti", 0.2536, 0.251, 0.1166], ["N", 0.7574, 0.9799, 0.0818], ["O", 0.9401, 0.9327, 0.8188]]}, "run_times": ["r²SCAN and HSE06 on the channel's crystal in our DFT code (4 atoms): 11 s on 16 vCPUs (Intel Xeon).", "melt, quench and vibrations of the glass with PET-MAD, 6 runs (113 atoms): 1,363 to 2,914 s each on 4 vCPUs (AMD EPYC, Intel Xeon).", "r²SCAN relaxation of the glass in our DFT code, 6 runs (113 atoms): 298 to 844 s each on 16 vCPUs (Intel Xeon).", "levels of the glass in our DFT code, once with HSE06 and twice with dielectric-dependent PBE0, 6 runs (113 atoms): 553 to 2,884 s each on 16 vCPUs (AMD EPYC, Intel Xeon).", "melt and quench of the insulator on the channel with PET-MAD, 10 runs (289 atoms): 1,116 to 4,372 s each on 16 vCPUs (AMD EPYC).", "r²SCAN relaxation of the stack in our DFT code, 10 runs (379 atoms): 285 to 872 s each on 16 vCPUs (AMD EPYC, Intel Xeon)."]}